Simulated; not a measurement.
{"formula": "Na3Co2SbO6", "space_group": "C2/m", "property": "band gap and magnetic moments under pressure", "method": {"name": "r²SCAN+U (U = 2.3 eV on Co), from cells of slightly less and more volume with the shape and atoms relaxed, at 0 K", "program": "dft", "known_error": "In our tests of r²SCAN on nine mostly stiff crystals without moments, the gap's dE/d ln V was on average 1.0 eV from the measured one and its dE/dP 7 meV per GPa, though a soft crystal's error per GPa can be many times that, and those tests say nothing of a magnet's slopes."}, "notes": ["The slopes leave out spin–orbit coupling, which can change them.", "The remaining notes are on the crystal's structure and ground state.", "In our tests on oxides, the gap in r²SCAN with a U missed measured ones by 0.5 eV on average, and was about as often too wide as too narrow.", "r²SCAN+U can choose the wrong magnetic order, or give one to a crystal that really has none."], "caution": "The crystal's structure or ground state is in some doubt; see the notes after the results.", "values": {"gap_slope_with_pressure_meV_per_GPa": 21.4, "gap_slope_with_log_volume_eV": -2.37, "least_direct_gap_slope_with_log_volume_eV": -2.11, "log_moment_slope_with_log_volume": 0.0, "hydrostatic_bulk_modulus_GPa": 111}, "structure": {"cell": {"a": 5.376, "b": 9.295, "c": 5.617, "beta": 108.65}, "sites": [["Na", "2a", 0, 0, 0], ["Na", "4g", 0, 0.3261, 0], ["Co", "4h", 0, 0.1662, 0.5], ["Sb", "2d", 0, 0.5, 0.5], ["O", "4i", 0.2546, 0, 0.7052], ["O", "8j", 0.2259, 0.3426, 0.7061]], "relaxed_in": "r²SCAN+U (U = 2.3 eV on Co)", "starting_structure": "a calculated one from the Materials Project"}, "ground_state": {"method": "r²SCAN+U", "program": "dft", "energy_above_hull_meV_per_atom": 0, "band_gap_eV": 2.25, "band_gap_with_spin_orbit_eV": 2.25, "magnetic_order": "ferromagnetic", "kind_of_order_is_decided_in_this_method": false}, "notes_on_the_results": {"notes": ["With 2% less and more volume (steps of 0.02 in ln V), and the shape and atoms relaxed, in the same magnetic order, the pressure changes by +2.32 and −2.12 GPa, which is a bulk modulus of 111 GPa. Each 1% of volume changes a by 0.27%, b by 0.27% and c by 0.45%, and the angles too.", "The r²SCAN+U gap changes by +48 meV when squeezed and by −47 meV when stretched, so dE/d ln V is −2.37 eV and dE/dP is 21.4 meV per GPa.", "The least direct gap changes by +43 meV when squeezed and by −42 meV when stretched, so its dE/d ln V is −2.11 eV and its dE/dP is 19.0 meV per GPa.", "The integral of the spin density's size, which is 0.51 μB per atom, changes by +0.01% when squeezed and by −0.01% when stretched, so d ln m/d ln V is 0.00. The net moment doesn't change.", "The remaining notes are on the crystal's structure and ground state.", "The magnetic order is undecided, since the lowest states are too close to rank with confidence.", "The gap depends on the order: in r²SCAN+U and on the same k-points, another state, with opposed spins and no net moment, has a gap that is 0.05 eV wider."]}, "run_times": {"this_property": ["r²SCAN+U relaxation in a fixed cell, 7 runs (12 atoms, 288 k-points, spin-polarised): from 17 s (1 step) to 2.6 min (4 steps) on 16 vCPUs, summing to 5.7 min.", "r²SCAN+U single point with band energies, 3 runs (12 atoms, 288 k-points, spin-polarised): from 12 s to 21 s (both of those: bands at 73 k-points) on 16 vCPUs (AMD EPYC), summing to 50 s.", "Together these used 1.7 vCPU-hours."]}}